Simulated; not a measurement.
{"film": "amorphous In–Ga–Zn oxide (In:Ga:Zn = 2:3:1)", "defect": "one H in an oxygen vacancy", "method": "Plane-wave PAW DFT in VASP 6.6.1, with the potentials In_d, Ga_d_GW, Zn, O and H, at 450 eV, in a periodic amorphous cell of about 72 metal atoms, made self-consistent at the one k-point (¼, ¼, ¼). Each run begins with a rough one in PBEsol, which in a charged cell gives a BRMIX warning, as it starts from neutral atoms. Every run is a single point at a structure that r²SCAN relaxed in our DFT code, in a cell that a learned potential had quenched. A defect's structure is a minimum from a search about one site. It needn't be the lowest there, nor its charge the stable one. The cell has one defect for about 100 O, and a uniform background cancels any charge. Its O are matched to the perfect film's by the least movement, which also names any vacant site, and a distance from the defect is from the nearest of that site and its H. r²SCAN and LAK are meta-GGAs, and HSE06 is a screened hybrid. A quadrupole coupling, as NMR sees it, is C_Q = eQV_zz/h, where V_zz is the largest principal value in size of the electric field gradient at the nucleus, with the atoms at rest and no spin. η is that tensor's asymmetry, from 0 to 1, and near 1 the sign of C_Q means little. Q is 2.85783 for ²H, −25.58 for ¹⁷O, 772 for ¹¹⁵In, 107 for ⁷¹Ga and 122 for ⁶⁷Zn, in mb (Pyykkö, Mol. Phys. 116, 1328, 2018), the last good to 8%. The cores are frozen, so their polarisation is left out. The atoms described are any H, any hydroxyl's O, the nearest metal to any H on metal and, where electrons are trapped, the nearby metal or pair of metals whose spheres gain most s electrons in r²SCAN. Beside an H, those must also match the metals that hold the electrons in our DFT code. If that leaves no O or no metal, the most changed one is added, which is that within 4 Å whose 1s level the defect moves most, up or down. In, Ga and Zn count as bonded to O within 2.65, 2.35 and 2.5 Å, and to H within 2.45, 2.2 and 2.25, and H to O within 1.3.", "film's_making": "The film is modelled by 8 cubic, periodic and stoichiometric cells of 174 atoms, with no surface and no hydrogen of their own. A learned potential cooled each from a melt, at 10 K/ps from 1,900 to 700 K, at no pressure. r²SCAN relaxed the cells to zero pressure, though a cube keeps a shear stress of about 1 GPa, and aged them: it put a vacancy (neutral, and +2) or a proton at each O, or a hydride beside each metal atom, relaxed, undid that and relaxed again, and kept any form that was over 0.04 eV lower with no O–O or metal–metal bond. A wider search can still find lower ones. A sputtered or ALD film isn't made so, and its structure may differ.", "known_errors": "Against PySCF's r²SCAN with all electrons in 11 small molecules, the gradients at In, Ga and Zn were on average 10 to 12% too small with the usual potentials, and 2 to 4% with semicore ones, which free the next s and p shells. With either they were about 4% too small at O, and 3% too large at H. In four cells of amorphous InGaZnO₄, semicore potentials raised In's by 10%, Ga's by 9% and Zn's by 4%. No value here is corrected for that. In five defects' cells with the usual potentials, a cutoff of 600 eV or four k-points moved an element's in r²SCAN by under 1% on average. No larger cell was tried, and no second code has repeated a film.", "lab_check": "Against seven measured couplings of Zn, Ga and O in crystalline oxides and hydroxides, r²SCAN's median miss was 20%, which misses our bar of 15%, LAK's 20% and HSE06's 18%. r²SCAN's were 20 to 26% too small at three Ga, 43% at the one Zn, and up to 17% too large at three O. With semicore potentials, which we tried afterwards, its median miss was 18%. We found none at In or H, or in a film.", "series": "Quadrupole couplings: single H atoms in oxygen vacancies in amorphous In–Ga–Zn oxide (In:Ga:Zn = 2:3:1)", "cell": {"name": "cell 8, site 137", "atoms_with_no_defect": "In24 Ga36 Zn12 O102", "side_Å": 12.92, "film's_density_g/cm³": 5.81}, "charge": "+1", "hydrogen_is": "H on metal", "metals_about_the_vacant_site_in_the_perfect_film": "In2Ga2", "atoms_within_4_Å_of_the_defect_or_described_below,_by_their_numbers_in_this_cell,_xyz_in_Å": "the vacant site: 0.05 0.55 -0.15; H 173: 0.00 0.00 0.00; Ga 55: -0.98 -0.86 -0.93; O 112: 2.07 1.53 -0.55; In 9: 2.26 -0.31 0.40; Ga 26: 0.98 1.70 -2.00; O 148: -0.09 0.24 -2.57; O 77: -1.32 -2.20 0.65; O 76: 1.28 -1.51 1.82; O 78: -2.60 0.05 -0.71; In 4: -2.34 1.70 0.76; O 150: 2.16 -1.41 -1.42; O 136: -2.05 2.61 -1.11; O 84: -1.03 2.61 2.03; O 152: -1.14 -2.42 -1.91; In 1: 1.07 2.42 2.51; Ga 52: -2.30 -1.48 2.06; O 99: 2.63 1.05 2.09; Ga 49: 0.78 -0.69 3.36; O 108: 0.39 3.47 -2.17; In 5: 0.42 -3.42 1.23; O 90: -3.12 0.19 1.98; O 123: 1.73 3.73 0.99; O 167: -1.07 -1.30 3.50; O 133: 2.21 1.36 -3.37", "nuclei": [{"nucleus": "²H of atom 173", "is": "an H on metal", "neighbours_(and_how_many_O_each_metal_has)": "Ga at 1.60 Å (4 O), In at 2.31 Å (5 O); nearest O at 2.58 and 2.63 Å", "C_Q_MHz": {"r²SCAN": 0.066, "LAK": 0.069, "HSE06": 0.067}, "η": {"r²SCAN": 0.15, "LAK": 0.14, "HSE06": 0.17}}, {"nucleus": "¹⁷O of atom 136", "is": "the most changed O within 4 Å", "neighbours_(and_how_many_O_each_metal_has)": "Ga at 1.87 Å (4 O), Ga at 1.88 Å (4 O), In at 2.09 Å (4 O)", "from_the_defect_Å": 3.1, "in_the_perfect_film": "Ga at 1.86 Å (4 O), Ga at 1.90 Å (5 O), In at 2.12 Å (5 O)", "moved_from_there_Å": 0.08, "in_the_perfect_film_in_r²SCAN": {"C_Q_MHz": 5.81, "η": 0.3}, "C_Q_MHz": {"r²SCAN": 5.86, "LAK": 5.49, "HSE06": 6.08}, "η": {"r²SCAN": 0.25, "LAK": 0.26, "HSE06": 0.23}}, {"nucleus": "⁷¹Ga of atom 55", "is": "the nearest metal to an H on metal", "neighbours": "O at 1.85, 1.87, 2.11 and 2.16 Å; H at 1.60 Å; nearest metal Ga at 3.30 Å", "from_the_defect_Å": 1.6, "in_the_perfect_film": "O at 1.86, 1.87, 1.94, 2.03 and 2.09 Å; nearest metal In at 3.03 Å", "moved_from_there_Å": 0.15, "in_the_perfect_film_in_r²SCAN": {"C_Q_MHz": -19.8, "η": 0.54}, "C_Q_MHz": {"r²SCAN": -26.3, "LAK": -26.4, "HSE06": -27.1}, "η": {"r²SCAN": 0.81, "LAK": 0.83, "HSE06": 0.82}}], "other_atoms_within_4_Å": {"columns": "the atom (and its neighbours), its distance from the defect in Å, C_Q in MHz in the perfect film in r²SCAN, the same here in r²SCAN, LAK and HSE06, and η here in r²SCAN", "rows": ["O 112 (InGa2, was In2Ga2) 2.29 3.54 5.64 5.25 5.87 0.42", "In 9 (5 O and 1 H, was 6 O) 2.31 167 154 154 162 0.56", "Ga 26 (4 O, was 5 O) 2.37 -7.1 15.0 15.1 15.5 0.68", "O 148 (In2Ga2) 2.44 2.15 3.29 3.11 3.42 0.70", "O 77 (In2Ga2) 2.65 2.91 -3.08 -2.97 -3.17 0.63", "O 76 (In2Ga) 2.69 5.52 5.71 5.28 5.94 0.27", "O 78 (InGa2) 2.70 4.01 4.79 4.60 4.94 0.57", "In 4 (4 O, was 5 O) 2.81 335 544 536 570 0.02", "O 150 (In2Ga) 2.94 4.56 5.01 4.56 5.30 0.11", "O 84 (In3) 3.19 5.72 6.30 5.86 6.60 0.33", "O 152 (InGa2) 3.29 5.37 5.49 5.13 5.74 0.52", "In 1 (5 O) 3.41 293 304 298 319 0.54", "Ga 52 (4 O) 3.43 11.5 11.6 11.7 12.0 0.85", "O 99 (In2Ga) 3.45 4.80 4.68 4.42 4.83 0.89", "Ga 49 (4 O) 3.52 -29.9 -30.4 -30.6 -31.8 0.37", "O 108 (Ga3) 3.57 4.82 4.53 4.24 4.75 0.57", "In 5 (5 O) 3.66 184 196 192 206 0.77", "O 90 (In2Ga) 3.70 6.39 6.56 6.21 6.77 0.55", "O 123 (InGa2) 3.78 5.24 5.70 5.28 5.93 0.61", "O 167 (Ga2Zn2) 3.89 3.63 3.66 3.54 3.77 0.82", "O 133 (In2Ga) 3.96 3.46 3.89 3.63 4.09 0.65"]}, "run_times": ["r²SCAN ground state, with core levels and field gradients, in VASP, 2 runs (174 atoms): 685 to 885 s each on 16 vCPUs (AMD EPYC, Intel Xeon).", "LAK ground state, with core levels and field gradients, in VASP (174 atoms): 811 s on 16 vCPUs (Intel Xeon).", "HSE06 ground state, with core levels and field gradients, in VASP (174 atoms): 2,652 s on 16 vCPUs (AMD EPYC)."]}